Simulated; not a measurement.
{"formula": "SbAs3Se6", "space_group": "P2_1/m", "property": "point defect", "of": {"defect": "Se on As's site", "site": ["As", "2e", 0.3645, 0.25, 0.947]}, "method": {"name": "HSE06 supercell at one k-point, with the atoms held where r²SCAN+rVV10 left them after a search in PBEsol, and corrected for its size", "program": "VASP 6.6.1, with our DFT code for the band gap and the permittivities, and pydefect 0.10.1 for the correction", "known_error": "This sort of defect wasn't checked systematically, but donors' levels deeper than 0.1 eV were 0.3 eV from measured ones on average, and anion vacancies' 0.5 eV."}, "notes": ["Only the nearest neighbours are listed, so longer bonds may be left out.", "The remaining notes are on the crystal's structure and ground state.", "Without spin–orbit coupling, a narrow gap in r²SCAN+rVV10 of a compound of Sb, Te, Hg or Tl can be too wide as well as too narrow."], "structure": {"cell": {"a": 11.642, "b": 3.809, "c": 12.126, "beta": 107.32}, "sites": [["Sb", "2e", 0.1679, 0.25, 0.4781], ["As", "2e", 0.3645, 0.25, 0.947], ["As", "2e", 0.5882, 0.25, 0.6299], ["As", "2e", 0.9143, 0.25, 0.1488], ["Se", "2e", 0.14, 0.25, 0.9928], ["Se", "2e", 0.2532, 0.25, 0.2959], ["Se", "2e", 0.5602, 0.25, 0.8944], ["Se", "2e", 0.6041, 0.25, 0.437], ["Se", "2e", 0.7385, 0.25, 0.2149], ["Se", "2e", 0.984, 0.25, 0.6312]], "relaxed_in": "r²SCAN+rVV10", "starting_structure": "a calculated one from the Alexandria database"}, "values": {"host_band_gap_eV": 0.94, "stable_charges": [1, -1], "further_charges_may_be_stable": true, "transition_levels": [{"charges": "+1/-1", "above_valence_band_eV": 0.8, "below_conduction_band_eV": 0.15}]}, "ground_state": {"method": "r²SCAN+rVV10", "program": "our DFT code", "energy_above_hull_meV_per_atom": 27, "magnetic_order": "none"}, "notes_on_the_results": {"notes": ["Charges from +1 to −1 were calculated, in a supercell of 60 atoms whose images lie 11.4 Å apart. There, at one mean-value k-point, away from Γ, VASP relaxed twelve defect structures with PBEsol, and then, with r²SCAN+rVV10, the best at each charge that the defect held. A relaxation stops, often at its first step in the second functional, once it is predicted to gain under 4 meV more in the first or 8 meV in the second, and that gain is counted. One that runs out of steps may have up to 50 meV left. The size correction (after Kumagai and Oba) uses a static permittivity of 16 to 118 by axis. Of three sites it is on the one that is lowest at a charge of +1, by 0.09 and 0.11 eV in PBEsol. Its other charges were started only there, and on another site its levels may differ.", "VASP then ran HSE06 on three of the defect's structures and on the perfect cell, with the atoms held. Those are the states that were stable in r²SCAN or might become so, and the hybrid hasn't tested any other charge. The valence-band top is the perfect cell's highest level, moved by r²SCAN's step from its k-point to the true top, and the gap of 0.9 eV is HSE06's by our DFT code. These values leave out spin–orbit coupling, which narrows the ground state's gap by 0.02 eV.", "As the Fermi level rises through the gap, the defect's charge goes from +1 to −1. (+1/−1) lies 0.80 eV above the valence-band top and 0.15 eV below the conduction-band bottom. It takes more than one electron at once, but there the charge 0 lies 0.01 eV higher, so near that a negative U isn't shown.", "Counting from the valence-band top, the study from r²SCAN+rVV10's energies, in the same gap, has (+1/−1) at 0.74 eV.", "At a charge of +1, it has 6 Se at 2.51 to 2.81 Å, where As had 6 Se at 2.54 to 2.83 Å. At a charge of −1, it has 3 Se at 2.52 to 2.56 Å, where As had 6 Se at 2.54 to 2.83 Å (of which 3 Se are now 3.63 to 3.80 Å away), and lies 1.5 Å off the site."]}, "run_times": {"this_property": ["Our DFT code, r²SCAN single point (20 atoms, 18 k-points): 13 s on 4 vCPUs (AMD EPYC).", "Our DFT code, r²SCAN single point (20 atoms, 72 k-points): 13 s on 16 vCPUs (AMD EPYC).", "Our DFT code, r²SCAN single point with band energies, 3 runs (20 atoms, 48 k-points): from 11 s (bands at 24 k-points) to 31 s (bands at 92 k-points) on 16 vCPUs (AMD EPYC), summing to 55 s.", "Our DFT code, r²SCAN single point with band energies (20 atoms, 42 k-points, bands at 4 k-points): 30 s on 4 vCPUs (AMD EPYC).", "Our DFT code, HSE06 single point with band energies (20 atoms, 36 k-points, bands at 5 k-points): 81 min on 32 vCPUs (AMD EPYC).", "Our DFT code, r²SCAN DFPT Γ-point phonons, permittivity and Born charges with their ground state (20 atoms, 72 k-points, further k-points of its own for the field's response): 9.3 min on 16 vCPUs (AMD EPYC).", "Our DFT code, r²SCAN DFPT Γ-point phonons with their ground state (20 atoms, 320 k-points): 11 min on 16 vCPUs (AMD EPYC).", "pydefect, finite-size charge corrections, 13 runs: 2 to 4 s each on 4 vCPUs, summing to 37 s.", "Its runs, timed or not, include those on the perfect crystal, and the semilocal search for the defect's structures."]}}